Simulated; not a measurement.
{"formula": "CsMnMo2O8", "space_group": "C2/m", "property": "magnetic ground state among collinear orders", "method": {"name": "r²SCAN+U (U = 1.7 eV on Mn and 2.7 eV on Mo)", "program": "dft", "known_error": "On oxides and halides with a U in our tests, it told rightly whether a magnet has a net moment or is an antiferromagnet in 158 of 184, missed measured ordered moments by 0.3 μB on average, and gave an order to 10 of 11 that really have none. Its competing phases and elements may have used any of our builds. Put on one zero, their energies agreed within 0.13 meV per atom in nine of ten, but about one magnetic run in fifty ended in another state."}, "notes": ["The moments are spins alone, and a site's is that within a sphere whose radius is about 0.4 of its atom's shortest bond.", "In our tests on oxides, the gap in r²SCAN with a U missed measured ones by 0.5 eV on average, and was about as often too wide as too narrow."], "caution": "Some of these results are doubtful; see the notes after them.", "values": {"magnetic_order": "antiferromagnetic", "kind_of_order_is_decided_in_this_method": true, "net_moment_μB_per_formula_unit": 0.0, "site_moments_μB": {"Mn": [3.33, -3.33]}, "list_of_orders": [{"order": "the ground state's order (spins opposed in half of the Mn–Mn pairs at 5.58 Å and all at 8.42 Å)", "energy_meV_per_magnetic_atom": -3.1}, {"order": "spins opposed in half of the Mn–Mn pairs at 5.58 Å and none at 8.42 Å", "energy_meV_per_magnetic_atom": -3.1}, {"order": "spins opposed in none of the Mn–Mn pairs at 5.58 Å and all at 8.42 Å", "energy_meV_per_magnetic_atom": 0.0}, {"order": "parallel spins", "energy_meV_per_magnetic_atom": 0}, {"order": "spins opposed in all of the Mn–Mn pairs at 5.58 Å and none at 8.42 Å", "energy_meV_per_magnetic_atom": 0.9}]}, "structure": {"cell": {"a": 9.614, "b": 5.667, "c": 8.423, "beta": 91.5}, "sites": [["Cs", "2a", 0, 0, 0], ["Mn", "2c", 0, 0, 0.5], ["Mo", "4i", 0.3668, 0, 0.6887], ["O", "4i", 0.2198, 0, 0.5646], ["O", "4i", 0.3202, 0, 0.8853], ["O", "8j", 0.0297, 0.2387, 0.3423]], "relaxed_in": "r²SCAN+U (U = 1.7 eV on Mn and 2.7 eV on Mo)", "starting_structure": "a calculated one from the Open Quantum Materials Database"}, "ground_state": {"method": "r²SCAN+U", "program": "dft", "energy_above_hull_meV_per_atom": 4}, "notes_on_the_results": {"notes": ["By their coarse meshes of k-points, the list's energies can be several meV off.", "Spins are opposed in half of the Mn–Mn pairs at 5.58 Å and in all at 5.67 Å. The spins form alternating (1 1 −1) layers, 4.2 Å apart.", "This is the lowest state found from six collinear starts. The list's distances and energies, per Mn, are from rougher runs with fewer k-points, on the structure relaxed from parallel spins. With the full k-points, and relaxed only where that promised a gain, this state lies 3.1 meV per Mn below parallel spins. Relaxing this order promised next to no gain, so its structure is the one to which the parallel start relaxed. The list leaves out further states, from +0.9 up.", "The electrons with a U may settle in several states, and this is the lowest that a search found in this cell."]}}